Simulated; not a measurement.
{"formula": "La8PtAg2", "space_group": "C2/m", "property": "relaxed structure and formation energy", "method": {"name": "r²SCAN", "program": "dft", "known_error": "On alloys and other crystals with few anions or none in our tests, it missed measured formation enthalpies by 0.05 eV per atom and volumes by 1.5% on average. Its competing phases and elements may have used any of our builds. Put on one zero, their energies agreed within 0.13 meV per atom in nine of ten, but about one magnetic run in fifty ended in another state."}, "notes": ["A learned potential took the relaxation's first steps, and DFT finished it. No distortion of lower symmetry was looked for, except any that an order of spins or orbitals brings, so the crystal may be unstable against one.", "The values with spin–orbit coupling rest on a further run, with no atom moved. All the others leave it out.", "The hull is built from a list of measured and predicted phases of these elements, in the same method. Most of those were relaxed by a learned potential and then loosely by DFT, which in a few left the potential's cell as it was.", "In our tests the cohesive energies of 22 transition metals missed by 0.4 eV per atom on average, and a compound carries its elements' errors in proportion.", "The states at the Fermi level are averaged over about 0.1 eV.", "A label such as La1 counts that element's sites, in the structure's order.", "The formation energy is relative to double hcp La, fcc Pt and fcc Ag.", "Our list of phases has no other structure of this formula, so none was compared."], "values": {"formation_energy_eV_per_atom": -0.32, "energy_above_hull_meV_per_atom": 35, "cohesive_energy_eV_per_atom": 4.22, "band_gap_eV": 0.0, "states_at_fermi_level_per_eV_per_atom": 0.81, "unenhanced_sommerfeld_coefficient_mJ_per_K2_per_mol_of_atoms": 1.91, "density_g_per_cm3": 7.36, "volume_Å3_per_atom": 31.23, "magnetic_order": "none", "formation_energy_with_spin_orbit_eV_per_atom": -0.315, "band_gap_with_spin_orbit_eV": 0.0, "states_at_fermi_level_with_spin_orbit_per_eV_per_atom": 0.82, "dimensions_of_bonding": 3, "is_polar": false, "nearest_neighbours_Å": {"La–Ag": 3.04, "La–Pt": 3.07}, "neighbours": {"La1": "1 Pt at 3.07 Å, 2 Ag at 3.37 Å and 8 La at 3.52 to 3.88 Å", "La2": "3 Ag (1 at 3.04 and 2 at 3.36 Å), 1 Pt at 3.18 Å and 7 La at 3.43 to 4.05 Å", "La3": "4 Ag (1 at 3.12, 2 at 3.78 and 1 at 4.06 Å) and 10 La at 3.43 to 4.17 Å", "La4": "1 Ag at 3.04 Å, 2 Pt at 3.14 Å and 10 La at 3.18 to 4.17 Å", "Pt": "8 La (2 at 3.07, 4 at 3.14 and 2 at 3.18 Å) [cube]", "Ag": "9 La (7 at 3.04 to 3.37 and 2 at 3.78 Å)"}, "energy_above_that_mixture_meV_per_atom": 35}, "structure": {"cell": {"a": 19.214, "b": 5.406, "c": 7.053, "beta": 110.3}, "sites": [["La", "4i", 0.0898, 0, 0.4555], ["La", "4i", 0.1672, 0, 0.0151], ["La", "4i", 0.2956, 0, 0.6658], ["La", "4i", 0.4792, 0, 0.1997], ["Pt", "2a", 0, 0, 0], ["Ag", "4i", 0.3317, 0, 0.2677]], "relaxed_in": "r²SCAN", "before_relaxation": {"source": "a calculated one from the Alexandria database", "space_group": "C2/m", "cell": {"a": 19.127, "b": 5.405, "c": 7.066, "beta": 109.91}, "sites": [["La", "4i", 0.09, 0, 0.4575], ["La", "4i", 0.1656, 0, 0.0118], ["La", "4i", 0.2963, 0, 0.6701], ["La", "4i", 0.4804, 0, 0.2043], ["Pt", "2a", 0, 0, 0], ["Ag", "4i", 0.3307, 0, 0.2687]]}}, "notes_on_the_results": {"notes": ["No lower state came from starting with parallel or opposed spins."]}, "run_times": {"relaxation_and_ground_state": ["The learned potential PET-MAD, first guess at the structure, which DFT may not use (11 atoms): 6 s on 4 vCPUs (AMD EPYC).", "r²SCAN single point, 3 runs (11 atoms): from 32 s (120 k-points, light settings) to 55 s (36 k-points, spin-polarised) on 4 vCPUs (Intel Xeon), summing to 2.0 min.", "r²SCAN single point, 9 runs: from 13 s (11 atoms, 120 k-points, spin-polarised, light settings) to 49 s (22 atoms, 60 k-points, spin-polarised, light settings) on 16 vCPUs, summing to 4.0 min.", "r²SCAN relaxation (11 atoms, 144 k-points, 7 steps): 34 s on 16 vCPUs (Intel Xeon).", "r²SCAN single point with band energies (11 atoms, 144 k-points, bands at 204 k-points): 48 s on 16 vCPUs (Intel Xeon).", "r²SCAN single point with density of states (11 atoms, 64 k-points, 512-point k-mesh for the density of states): 12 s on 16 vCPUs (AMD EPYC).", "r²SCAN+SOC single point with density of states (11 atoms, 64 k-points, 512-point k-mesh for the density of states): 1.9 min on 16 vCPUs (Intel Xeon).", "Together these used 2.1 vCPU-hours."]}}